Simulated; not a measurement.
{"material": "amorphous Ga₇₅Mg₂₅ oxide", "family": "amorphous oxide semiconductors", "design": {"base": "Ga", "second": "Mg", "second_percent": 25, "third": null, "third_percent": 0, "fourth": null, "fourth_percent": 0}, "nominal_atomic_percent": {"Ga": 31.58, "Mg": 10.53, "O": 57.89}, "method": "One cell of this glass, which learned potentials quenched from the melt and DFT then relaxed. One cell's values scatter about the glass's. Springs kept the hot anions from pairing. So fast a quench leaves more disorder than a real glass has, and the composition may really crystallise or unmix. VASP then calculated the cells in r²SCAN+rVV10 at one k-point, without spin. A cell counts as relaxed if no force is over 0.15 eV/Å. A learned potential proposes how the ions follow a strain or a field, and directions in which it slides are pinned. That can leave one cell's modulus a fifth too high. The moduli are Voigt's averages, an upper bound. Neighbours are counted within 1.32 times the cation's usual distance to its three nearest anions, and their means are over the cations. The mean bond length averages each kind of bond's median. The formation energy is from the elements' crystals and molecules, whose runs had their own cutoff and k-meshes, with no correction. The electrons' responses are plain r²SCAN's. The spectrum is of independent electrons on a finer mesh, with the empty bands raised by HSE06's shift. Tauc's line is fitted where α is 30,000 to 200,000 per cm, and no gap is given where it ends well below the cells' lowest transitions. The index is at 633 nm, from ε∞ in a finite field, with that spectrum's dispersion.", "check_against_measurements": {"summary": "Against measurements on dense films and bulk glasses of oxides and oxynitrides, this method's mean error, and its root-mean-square error in a change, were: density 1% low and 5% (45 cases); Young's modulus 18% low and 21% (29 cases); index 1% high and 3% (34 cases); dielectric constant κ 3% low and 37% (76 cases); Tauc gap 13% low and 23% (31 cases, and 1 with no value). Over amorphous materials of all sorts, they were 1% high and 2% for 50 bond lengths, and 1% high and 13% for 53 coordination numbers. No formation energy or thermal conductivity was compared.", "properties": {"density": {"bar": "met", "least_change_taken_as_resolved": "12%"}, "Young's modulus": {"bar": "missed, with an error in a change of 21% (23% among films), against a bar of 11% and 64% for predicting no change", "least_change_taken_as_resolved": "26%"}, "refractive index": {"bar": "missed, with an error in a change of 4.1% among films, against a bar of 3.5% and 19% for predicting no change", "least_change_taken_as_resolved": "7%"}, "dielectric constant κ": {"bar": "missed, with an error in a change of 37% (45% among films), against a bar of 15% and 90% for predicting no change", "least_change_taken_as_resolved": "57%"}, "mean bond length": {"bar": "missed, with an error in a change of 2.7% among films, against a bar of 2% and 22% for predicting no change", "least_change_taken_as_resolved": "4%"}, "mean coordination number": {"bar": "missed, with an error in a change of 13% (15% among films), against a bar of 10% and 69% for predicting no change", "least_change_taken_as_resolved": "17%"}}}, "atoms_in_the_cell": {"Ga": 32, "Mg": 11, "O": 59}, "density_g_per_cm3": 4.571, "youngs_modulus_gpa": 111.593, "mean_coordination": 4.512, "mean_bond_length_angstrom": 1.922, "formation_energy_ev_per_atom": -2.199, "static_dielectric_constant": 8.971, "refractive_index": 1.816, "bulk_modulus_gpa": 98.237, "shear_modulus_gpa": 42.571, "electronic_dielectric_constant": 3.206, "hse06_gap_between_levels_at_gamma_ev": 3.44, "failures": [], "structure_from_the_learned_potential": {"cubic_cell_side_angstrom": 10.799, "positions_angstrom": {"Ga": [[0.266, 0.023, 0.131], [3.69, 1.604, 6.935], [4.058, 4.252, 8.659], [0.87, 0.028, 5.023], [8.775, 5.871, 1.021], [4.984, 3.141, 4.584], [7.004, 8.125, 10.285], [5.412, 10.321, 8.532], [10.088, 4.987, 6.1], [10.5, 8.063, 6.804], [8.676, 0.631, 9.127], [9.622, 2.988, 0.377], [9.578, 1.808, 6.089], [1.261, 3.502, 7.45], [6.375, 5.396, 9.97], [1.823, 3.013, 4.677], [9.871, 3.906, 3.264], [9.187, 9.277, 1.33], [4.7, 5.796, 3.047], [8.574, 10.139, 3.83], [1.898, 6.559, 8.175], [4.931, 8.753, 1.811], [7.571, 7.367, 7.404], [7.392, 3.893, 6.956], [3.726, 0.261, 3.964], [5.091, 5.777, 6.069], [5.835, 8.506, 4.7], [3.022, 9.177, 6.374], [5.497, 0.373, 0.776], [1.75, 8.798, 2.373], [10.316, 7.121, 3.615], [1.677, 2.365, 1.883]], "Mg": [[6.961, 3.316, 1.872], [9.493, 5.427, 8.835], [6.547, 0.733, 5.723], [3.618, 6.426, 0.271], [4.28, 3.632, 1.169], [2.919, 9.268, 10.012], [3.001, 1.483, 9.755], [2.01, 6.303, 4.969], [0.885, 0.275, 7.887], [6.439, 2.349, 9.59], [4.63, 7.554, 8.627]], "O": [[4.633, 4.676, 10.332], [5.448, 7.081, 10.49], [2.26, 4.724, 8.426], [9.758, 0.289, 4.867], [1.863, 10.22, 3.555], [9.424, 3.639, 4.998], [9.86, 0.862, 7.74], [1.261, 4.52, 5.742], [0.889, 9.526, 6.514], [8.841, 3.06, 2.066], [5.166, 0.49, 6.996], [7.745, 6.583, 9.173], [5.833, 2.17, 0.743], [0.875, 3.592, 3.063], [9.328, 8.544, 3.226], [2.765, 0.266, 5.823], [8.416, 10.722, 2.125], [2.801, 7.307, 9.555], [7.152, 5.014, 0.832], [8.807, 8.58, 6.944], [2.487, 7.341, 6.574], [3.193, 8.408, 1.196], [9.859, 4.813, 10.718], [6.277, 9.429, 0.698], [0.68, 1.858, 5.659], [0.361, 9.348, 1.259], [2.844, 2.529, 0.555], [5.577, 7.504, 3.046], [7.773, 2.14, 6.441], [9.519, 5.699, 2.747], [1.328, 7.295, 3.332], [2.731, 1.918, 3.39], [10.3, 3.928, 7.675], [6.373, 8.645, 8.536], [4.338, 10.785, 10.126], [6.783, 4.039, 8.693], [4.144, 9.196, 4.832], [9.448, 10.211, 10.303], [5.448, 4.01, 2.993], [6.018, 4.212, 5.741], [8.522, 2.269, 9.986], [2.028, 1.905, 7.979], [3.911, 5.788, 4.698], [10.574, 6.699, 5.409], [3.481, 5.38, 1.834], [4.434, 2.48, 8.569], [7.04, 9.865, 4.794], [1.597, 10.688, 9.706], [0.216, 1.749, 0.839], [6.859, 0.478, 9.193], [6.209, 7.263, 6.029], [8.485, 7.692, 0.64], [3.479, 3.061, 5.736], [3.773, 9.276, 8.076], [5.288, 1.377, 4.381], [4.724, 5.78, 7.829], [0.079, 6.803, 8.135], [8.399, 5.507, 6.881], [4.587, 10.521, 2.325]]}}, "structure_relaxed_by_dft": {"cubic_cell_side_angstrom": 10.774, "positions_angstrom": {"Ga": [[0.263, 0.024, 0.138], [3.686, 1.594, 6.927], [4.045, 4.226, 8.642], [0.887, 0.057, 5.013], [8.759, 5.863, 1.022], [4.967, 3.129, 4.566], [7.002, 8.103, 10.246], [5.388, 10.287, 8.518], [10.069, 4.991, 6.096], [10.468, 8.055, 6.787], [8.649, 0.638, 9.101], [9.599, 2.987, 0.374], [9.56, 1.826, 6.087], [1.248, 3.456, 7.423], [6.345, 5.387, 9.958], [1.836, 3.036, 4.667], [9.841, 3.901, 3.266], [9.146, 9.273, 1.319], [4.688, 5.778, 3.025], [8.556, 10.149, 3.816], [1.888, 6.518, 8.151], [4.947, 8.711, 1.765], [7.546, 7.349, 7.38], [7.372, 3.89, 6.938], [3.736, 0.253, 3.943], [5.064, 5.761, 6.048], [5.83, 8.484, 4.669], [3.013, 9.152, 6.355], [5.527, 0.371, 0.77], [1.763, 8.785, 2.362], [10.288, 7.126, 3.601], [1.681, 2.37, 1.883]], "Mg": [[6.945, 3.305, 1.866], [9.461, 5.404, 8.816], [6.54, 0.728, 5.72], [3.579, 6.397, 0.28], [4.273, 3.608, 1.171], [2.9, 9.23, 10.002], [3.005, 1.453, 9.741], [1.997, 6.298, 4.956], [0.887, 0.252, 7.883], [6.418, 2.348, 9.558], [4.603, 7.534, 8.61]], "O": [[4.605, 4.67, 10.321], [5.415, 7.085, 10.489], [2.242, 4.684, 8.411], [9.755, 0.318, 4.848], [1.865, 10.231, 3.523], [9.387, 3.627, 5.003], [9.851, 0.857, 7.724], [1.257, 4.538, 5.738], [0.894, 9.505, 6.498], [8.816, 3.044, 2.067], [5.157, 0.473, 6.975], [7.722, 6.56, 9.158], [5.822, 2.181, 0.728], [0.872, 3.594, 3.063], [9.283, 8.542, 3.21], [2.765, 0.273, 5.797], [8.386, 10.744, 2.108], [2.782, 7.279, 9.533], [7.135, 4.999, 0.839], [8.777, 8.586, 6.94], [2.493, 7.311, 6.557], [3.191, 8.372, 1.181], [9.847, 4.809, 10.692], [6.32, 9.407, 0.695], [0.699, 1.891, 5.672], [0.358, 9.321, 1.261], [2.845, 2.511, 0.544], [5.583, 7.472, 3.027], [7.746, 2.126, 6.452], [9.494, 5.691, 2.75], [1.334, 7.288, 3.33], [2.767, 1.947, 3.382], [10.258, 3.896, 7.662], [6.346, 8.611, 8.502], [4.328, 10.733, 10.12], [6.746, 4.037, 8.67], [4.13, 9.167, 4.807], [9.418, 10.178, 10.274], [5.436, 3.994, 2.972], [6.015, 4.208, 5.706], [8.492, 2.283, 9.947], [2.031, 1.87, 7.979], [3.882, 5.761, 4.675], [10.545, 6.704, 5.394], [3.438, 5.342, 1.836], [4.439, 2.449, 8.568], [7.027, 9.851, 4.783], [1.598, 10.653, 9.689], [0.219, 1.754, 0.838], [6.83, 0.47, 9.204], [6.194, 7.243, 6.003], [8.48, 7.673, 0.63], [3.479, 3.07, 5.748], [3.743, 9.253, 8.068], [5.291, 1.364, 4.376], [4.709, 5.765, 7.817], [0.063, 6.763, 8.104], [8.377, 5.511, 6.875], [4.602, 10.479, 2.313]]}}, "run_times": ["melt and quench on the learned potential PET-MAD-S 1.6 (with VASP's single points, to correct its pressure), 6 runs (100 to 102 atoms): 1,532 to 4,631 s each on 16 vCPUs (AMD EPYC, Intel Xeon).", "r²SCAN+rVV10 relaxation in VASP, 6 runs (100 to 102 atoms): 476 to 1,384 s each on 16 vCPUs (AMD EPYC, Intel Xeon).", "r²SCAN response to a field in VASP, 4 runs (100 to 102 atoms): 1,051 to 2,245 s each on 16 vCPUs (AMD EPYC, Intel Xeon).", "r²SCAN+rVV10 force constants in VASP, 4 runs (100 to 102 atoms): 1,199 to 1,836 s each on 16 vCPUs (AMD EPYC, Intel Xeon).", "r²SCAN+rVV10 elastic constants in VASP, 6 runs (100 to 102 atoms): 1,462 to 4,008 s each on 16 vCPUs (AMD EPYC, Intel Xeon).", "HSE06 levels in VASP, 4 runs (100 to 102 atoms): 280 to 324 s each on 16 vCPUs (AMD EPYC, Intel Xeon).", "r²SCAN optical spectrum in VASP, 4 runs (100 to 102 atoms): 1,299 to 2,765 s each on 16 vCPUs (AMD EPYC, Intel Xeon)."]}